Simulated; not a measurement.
{"formula": "V5MoCr4", "space_group": "P4/mmm", "property": "electric field gradients and quadrupole couplings", "method": {"name": "r²SCAN", "program": "dft", "known_error": "In our tests on 74 crystals, none a known magnet or with a U, 83 quadrupole couplings lay typically 10% from the measured ones, but small ones can be far off, and in four salts with nearly degenerate d orbitals Fe's Mössbauer splittings were mostly 1.6 to 3 times too large."}, "notes": ["The gradients are for atoms at rest. Vzz is the tensor's principal value of largest size. A coupling is the size of eQVzz/h, for the isotope's tabulated quadrupole moment Q (Stone, IAEA, INDC(NDS)-0833, 2021). A site's number counts its element's sites in the structure's order.", "The gradients are those of the magnetic state, whose order, uneven filling of the orbitals or slight distortion can give a site a gradient or an asymmetry that the structure's symmetry forbids. Where it makes a site's atoms differ, the largest is given. An NQR line leaves out the hyperfine field of that order, which would split it.", "The remaining notes are on the crystal's structure and ground state.", "r²SCAN puts the magnetic metals Cr, Fe and Co too low in energy beside many of their compounds, so one that has been made can seem unstable, most of all where that element is among its competing phases.", "r²SCAN can give a metal moments that are too large, or that the real one lacks, and can choose the wrong order."], "caution": "Some of these results are doubtful; see the notes after them.", "structure": {"cell": {"a": 2.97, "c": 14.837}, "sites": [["V", "1a", 0, 0, 0], ["V", "2g", 0, 0, 0.196], ["V", "2g", 0, 0, 0.3944], ["Mo", "1d", 0.5, 0.5, 0.5], ["Cr", "2h", 0.5, 0.5, 0.0987], ["Cr", "2h", 0.5, 0.5, 0.296]], "relaxed_in": "r²SCAN", "starting_structure": "a calculated one from the Alexandria database"}, "values": {"sites": {"V1": {"Vzz_1e21_V_per_m2": -0.19, "asymmetry": 0.0, "Vzz_axis": "along c", "isotope": "51V", "quadrupole_coupling_size_MHz": 0.242, "highest_NQR_line_MHz": 0.052}, "V2": {"Vzz_1e21_V_per_m2": 0.2, "asymmetry": 0.0, "Vzz_axis": "along c", "isotope": "51V", "quadrupole_coupling_size_MHz": 0.25, "highest_NQR_line_MHz": 0.054}, "V3": {"Vzz_1e21_V_per_m2": 0.28, "asymmetry": 0.0, "Vzz_axis": "along c", "isotope": "51V", "quadrupole_coupling_size_MHz": 0.353, "highest_NQR_line_MHz": 0.076}, "Mo": {"Vzz_1e21_V_per_m2": -1.71, "asymmetry": 0.0, "isotope": "95Mo", "quadrupole_coupling_size_MHz": 0.911, "highest_NQR_line_MHz": 0.273}, "Cr1": {"Vzz_1e21_V_per_m2": null}, "Cr2": {"Vzz_1e21_V_per_m2": -0.44, "asymmetry": 0.0, "isotope": "53Cr", "quadrupole_coupling_size_MHz": 1.61, "highest_NQR_line_MHz": 0.805}}}, "ground_state": {"method": "r²SCAN", "program": "dft", "energy_above_hull_meV_per_atom": 43, "magnetic_order": "antiferromagnetic"}, "notes_on_the_results": {"notes": ["In 10²¹ V/m², Vzz comes out as +0.02 (asymmetry 0.00) at Cr1. That isn't given as a value, since it changes much with the k-points.", "At V2, a coarser mesh of k-points changes the gradient by 12%.", "By Löwdin's projections, V1's d orbitals hold 3.93 electrons, and dxy + dx²−y² − (dxz + dyz)/2 − dz² is +0.01, with z along the axis of Vzz; V2's d orbitals hold 3.92 electrons, and dxy + dx²−y² − (dxz + dyz)/2 − dz² is +0.02, with z along the axis of Vzz; V3's d orbitals hold 3.94 electrons, and dxy + dx²−y² − (dxz + dyz)/2 − dz² is 0.00, with z along the axis of Vzz. These counts move charge from anions to cations, so they compare only between sites with like neighbours, and to about 0.03 electron. A positive imbalance makes Vzz more positive, but uneven p orbitals, which aren't counted, often outweigh it.", "At Mo and Cr2, a coarser mesh of k-points may change the gradient by up to a quarter, or by 0.04 × 10²¹ V/m² where it is small."]}, "run_times": {"this_property": ["r²SCAN single point with electric field gradients, 2 runs (20 atoms, spin-polarised): 1.8 min (324 k-points) and 2.6 min (900 k-points) on 16 vCPUs (AMD EPYC).", "r²SCAN single point (20 atoms, 338 k-points, spin-polarised): 91 s on 16 vCPUs (AMD EPYC).", "Together these used 95 vCPU-minutes."]}}